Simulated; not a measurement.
{"formula": "C6H14Cl2MnN2O4", "space_group": "P2_1", "property": "magnetic ground state among collinear orders", "method": {"name": "r²SCAN+rVV10", "program": "dft", "known_error": "On insulators without a U in our tests, it told rightly whether a magnet has a net moment or is an antiferromagnet in 124 of 135, missed measured ordered moments by 0.4 μB on average, and gave an order to 9 of 22 that really have none. Its competing phases and elements may have used any of our builds. Put on one zero, their energies agreed within 0.13 meV per atom in nine of ten, but about one magnetic run in fifty ended in another state."}, "notes": ["The moments are spins alone, and a site's is that within a sphere whose radius is about 0.4 of its atom's shortest bond.", "A label such as Cl1 counts that element's sites, in the structure's order.", "Without a U, the gap in r²SCAN+rVV10 of a compound with moments on an open d shell can be several times too narrow."], "caution": "Some of these results are doubtful; see the notes after them.", "structure": {"cell": {"a": 6.235, "b": 11.425, "c": 8.156, "beta": 99.32}, "sites": [["N", "2a", 0.1287, 0, 0.3651], ["N", "2a", 0.391, 0.8729, 0.0588], ["H", "2a", -0.0133, 0.2209, 0.2044], ["H", "2a", 0.0283, 0.783, 0.5989], ["H", "2a", 0.0881, -0.0039, 0.2396], ["H", "2a", 0.173, 0.1319, 0.0141], ["H", "2a", 0.2583, 0.7858, 0.7583], ["H", "2a", 0.266, 0.9585, 0.4224], ["H", "2a", 0.2674, 0.5636, 0.7504], ["H", "2a", 0.2432, 0.9116, 0.0271], ["H", "2a", 0.266, 0.0708, 0.7111], ["H", "2a", 0.2562, 0.2564, 0.7871], ["H", "2a", 0.3223, 0.2541, 0.1031], ["H", "2a", 0.4155, 0.7124, 0.5496], ["H", "2a", 0.4539, 0.1168, 0.095], ["H", "2a", 0.5225, 0.9067, 0.0166], ["Mn", "2a", 0.2766, 0.549, 0.2881], ["C", "2a", 0.0054, 0.5512, 0.5485], ["C", "2a", 0.1184, 0.734, 0.7028], ["C", "2a", 0.1968, 0.6175, 0.6441], ["C", "2a", 0.3308, 0.1753, 0.0293], ["C", "2a", 0.3847, 0.2028, 0.8581], ["C", "2a", 0.4007, 0.768, 0.13], ["O", "2a", 0.0231, 0.0507, 0.6079], ["O", "2a", 0.2423, 0.7231, 0.1811], ["O", "2a", 0.3518, 0.6336, 0.5363], ["O", "2a", 0.4091, 0.0967, 0.7707], ["Cl", "2a", 0.1228, 0.4618, 0.0219], ["Cl", "2a", 0.421, 0.3721, 0.4465]], "relaxed_in": "r²SCAN+rVV10", "starting_structure": "a measured one from the Crystallography Open Database"}, "values": {"magnetic_order": "antiferromagnetic", "kind_of_order_is_decided_in_this_method": false, "net_moment_μB_per_formula_unit": 0.0, "site_moments_μB": {"Mn": [4.21, -4.21], "Cl1": [0.03, -0.03]}, "list_of_orders": [{"order": "spins opposed in all of the Mn–Mn pairs at 6.23 Å, all at 7.02 Å and all at 7.83 Å", "energy_meV_per_magnetic_atom": -0.3}, {"order": "spins opposed in none of the Mn–Mn pairs at 6.23 Å, all at 7.02 Å and none at 7.83 Å", "energy_meV_per_magnetic_atom": -0.3}, {"order": "spins opposed in none of the Mn–Mn pairs at 6.23 Å, half at 7.02 Å and half at 7.83 Å", "energy_meV_per_magnetic_atom": -0.3}, {"order": "the ground state's order (spins opposed in none of the Mn–Mn pairs at 6.23 Å, all at 7.02 Å and all at 7.83 Å)", "energy_meV_per_magnetic_atom": -0.2}, {"order": "parallel spins", "energy_meV_per_magnetic_atom": 0}]}, "ground_state": {"method": "r²SCAN+rVV10", "program": "dft", "energy_above_hull_meV_per_atom": 132}, "notes_on_the_results": {"notes": ["By their coarse meshes of k-points, the list's energies can be several meV off.", "The lowest orders that were compared lie within 1 meV per magnetic atom of each other, so in this method the crystal would order only below about 10 K, if at all, unless other pairs of spins couple more strongly.", "The magnetic order is undecided, since the lowest states are too close to rank with confidence. One of them has a net moment of 5.0 μB per formula unit, and the values are for another. Spins are parallel out to 6.23 Å, and opposed in all of the Mn–Mn pairs at 7.02 Å and in all at 7.77 Å. The spins form alternating (010) layers, 5.7 Å apart. With its spins parallel, the net moment is 5.00 μB per formula unit, which counts the spin outside the spheres too.", "This is the lowest state found from ten collinear starts. The list's distances and energies, per Mn, are from rougher runs with fewer k-points, on the structure relaxed from parallel spins. With the full k-points, and relaxed only where that promised a gain, this state lies 0.2 meV per Mn below parallel spins. Relaxing this order promised next to no gain, so its structure is the one to which the parallel start relaxed. The order that is lowest in the list has no final run to set against this one, so the pattern of the opposed spins is in doubt. The gap depends on the order: in r²SCAN+rVV10 and on the same k-points, another state, with a net moment of 5.0 μB per formula unit, has a gap that is 0.07 eV narrower. The list leaves out further states, from −0.2 up."]}}